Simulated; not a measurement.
{"formula": "SrWO4", "space_group": "I4_1/a", "property": "core-level shift in X-ray photoemission", "of": {"line": "Sr 3d", "reference": "strontium, in space group 225"}, "method": {"name": "r²SCAN without spin–orbit coupling, with a core electron taken out of one atom in a supercell of 96 atoms, and the valence electrons relaxed (ΔSCF). Our own script subtracts the reference crystal's result", "program": "VASP 6.6.1, with our DFT code and pydefect 0.10.1 for a charged supercell's images", "known_error": "In our tests on 16 lines of oxides with a gap, 11 shifts were 0.4 to 1.5 eV above the measured ones, by 1.1 on average, and the others, which were Ti's and those of the narrow-gap Bi₂O₂Se, were up to 0.8 below them."}, "notes": ["The hole leaves the supercell charged. The screening part includes a correction of +0.55 eV for its periodic images, with the electrons' permittivity of 3.3 to 3.4 that our DFT code gives in r²SCAN.", "Counted from the valence band's top, as the known error's measurements of such crystals are too, a shift tells as much of that top as of the atom's charge. Counted from the Fermi level, as most spectra are, the line would lie higher by up to that top's real distance from the conduction band. The top is r²SCAN's, whose error differs between kinds of state, so a small shift between two crystals with unlike tops may be the functional's.", "A positive shift is a higher binding energy than the reference's. The initial-state part is from the level's depth in the ground state, and the screening part is positive where the hole is screened less well than in the reference. Satellites, vibrations and surfaces are left out.", "The level's depth is from the crystal's own cell, and the screening part from two runs of the supercell with the same settings, with the hole and without. There the hole's atom is a species of its own, and the others may have softer PAW files.", "The reference was calculated at its measured structure.", "The remaining notes are on the crystal's structure and ground state.", "In a wide-gap oxide of Ti, V, Nb, Ta, Mo or W, the gap in r²SCAN is typically 0 to 15% below the measured edge of absorption, by our tests."], "structure": {"origin_choice": 2, "cell": {"a": 5.431, "c": 11.93}, "sites": [["Sr", "4a", 0, 0.25, 0.125], ["W", "4b", 0, 0.25, 0.625], ["O", "16f", 0.1411, 0.015, 0.7076]], "relaxed_in": "r²SCAN", "starting_structure": "a calculated one from the Materials Project"}, "values": {"binding_energy_from_the_valence_band_top_eV": 130.72, "binding_energy_shift_eV": -3.48, "initial_state_part_eV": -5.46, "screening_part_eV": 1.98, "counted_from": "the valence band's top", "reference_counted_from": "the Fermi level"}, "ground_state": {"method": "r²SCAN", "program": "our DFT code", "energy_above_hull_meV_per_atom": 0, "magnetic_order": "none"}, "run_times": {"this_property": ["Our DFT code, r²SCAN DFPT permittivity and Born charges with their ground state (12 atoms, 75 k-points, 75-point k-mesh for the density and further k-points of its own for the field's response): 7 s on 16 vCPUs (AMD EPYC).", "pydefect, image-charge correction: 2 s on 4 vCPUs (AMD EPYC).", "Its runs, timed or not, include those on its reference."]}}